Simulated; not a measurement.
{"material": "amorphous La₀.₇Lu₀.₃O₁.₀₉N₀.₂₇ on GaN", "family": "amorphous insulators on GaN and silicon carbide", "design": {"channel": "GaN", "host": "La", "guest": "Lu", "share": 0.3, "nitrogen": 0.2}, "what": "one periodic stack of amorphous La₀.₇Lu₀.₃O₁.₀₉N₀.₂₇ and GaN(0001), with two interfaces", "formula": "Ga120La30Lu13H18N133O54", "method": "Quenched from the melt with the learned potential PET-MAD, and partly relaxed in r²SCAN with the channel's inner planes held. The barriers use this stack's line-up, HSE06 edges for the channel, and dielectric-dependent PBE0 edges for the vibrating glass. The channel is two mirrored halves, whose backs are capped with hydrogen and face each other across a gap.", "check_against_measurements": {"summary": "Barriers for holes were compared with 18 photoemission values from three groups, mostly of simple oxides on GaN. A change of insulator within one group's values was 0.63 eV off, against 1.03 eV for predicting no change, but among the metal oxides alone it was hardly better than predicting no change. Barriers for electrons failed the same check (1.6 eV off, no better than no change), and oxynitrides, the interface's own dipole and the other properties are unchecked.", "properties": {"barrier for holes": {"bar": "missed, with an error in a change of 0.63 eV, where 0.5 was allowed and predicting no change gives 1.03", "least_change_taken_as_resolved": "0.65 eV"}}, "failed": {"barrier for electrons": "an error in a change of 1.63 eV, against a bar of 0.50 and 1.60 for predicting no change"}}, "known_limit": "Against 12 measured cases on GaN and SiC, ten of this method's conduction edges were within about 0.8 eV, as often high as low. MgO's was about 3 eV too low, and that of an oxide of Al and Ti 1.5 eV too high. So a change in the barrier for electrons between insulators was no better than predicting none.", "caveats": ["By our own rule, a cell is partly crystallised if its cations' strongest Bragg peak is over half a perfect crystal's. Glassy ones have 0.15 to 0.4 of it, and some lie between.", "The hybrid's gaps of these glasses can miss those of real films by about 2 eV either way. Silica's is 9.9 eV against a measured 8.9 (Afanas'ev and Stesmans, 2000), and MgO's barriers on GaN are 2.3 eV for holes and 0.1 for electrons, against a measured 1.2 and 2.8 (Supardan and colleagues, 2019)."], "against_photoemission": "This very pair wasn't compared. In the check's La₂O₃ on GaN, the barrier for holes is 0.97 eV below one group's measured value. Nitrogen moves the valence edge, and this design may miss by another amount.", "quench_ps": 13.8, "partly_crystallised": false, "strongest_bragg_peak_of_the_cations": 0.358, "barriers_ev": {"electrons": 1.2, "holes": -0.858}, "r2scan_gap_at_one_k_point_ev": 1.154, "largest_force_left_ev_angstrom": 0.058, "structure_from_learned_potential": {"lattice_angstrom": [[9.567, 5.524, 0.0], [-9.567, 5.524, 0.0], [0.0, 0.0, 49.008]], "sites_fractional": [["Ga", 0.9995, 0.489, 0.5747], ["Ga", 0.1458, 0.8169, 0.5711], ["Ga", 0.003, 0.0011, 0.5608], ["Ga", 0.1704, 0.3274, 0.5746], ["Ga", 0.3399, 0.666, 0.5787], ["Ga", 0.3367, 0.1618, 0.5636], ["Ga", 0.5121, 0.5096, 0.5746], ["Ga", 0.6845, 0.8617, 0.5759], ["Ga", 0.4994, 0.9988, 0.5753], ["Ga", 0.6734, 0.3358, 0.574], ["Ga", 0.858, 0.6827, 0.5732], ["Ga", 0.8325, 0.149, 0.5738], ["N", 0.1686, 0.6588, 0.561], ["N", 0.3264, 0.9886, 0.5601], ["N", 0.173, 0.1678, 0.5576], ["N", 0.3384, 0.4988, 0.5617], ["N", 0.5036, 0.8344, 0.5618], ["N", 0.5037, 0.3341, 0.5604], ["N", 0.6818, 0.6814, 0.5631], ["N", 0.8399, 0.0015, 0.5545], ["N", 0.6686, 0.166, 0.5609], ["N", 0.8378, 0.5033, 0.5606], ["N", 0.0025, 0.8375, 0.5539], ["N", 0.0001, 0.3227, 0.5608], ["Ga", 0.1677, 0.6637, 0.5207], ["Ga", 0.3328, 0.9952, 0.5189], ["Ga", 0.1679, 0.1698, 0.517], ["Ga", 0.3342, 0.5012, 0.5212], ["Ga", 0.4998, 0.8323, 0.5213], ["Ga", 0.5039, 0.3371, 0.519], ["Ga", 0.6701, 0.6709, 0.5213], ["Ga", 0.8306, 0.9999, 0.5164], ["Ga", 0.667, 0.1663, 0.5206], ["Ga", 0.8348, 0.5006, 0.5202], ["Ga", 0.9998, 0.8312, 0.5158], ["Ga", 0.9994, 0.3315, 0.5206], ["N", 0.0, 0.5, 0.5065], ["N", 0.1667, 0.8333, 0.5065], ["N", 0.0, 0.0, 0.5065], ["N", 0.1667, 0.3333, 0.5065], ["N", 0.3333, 0.6667, 0.5065], ["N", 0.3333, 0.1667, 0.5065], ["N", 0.5, 0.5, 0.5065], ["N", 0.6667, 0.8333, 0.5065], ["N", 0.5, 0.0, 0.5065], ["N", 0.6667, 0.3333, 0.5065], ["N", 0.8333, 0.6667, 0.5065], ["N", 0.8333, 0.1667, 0.5065], ["Ga", 0.0, 0.5, 0.4665], ["Ga", 0.1667, 0.8333, 0.4665], ["Ga", 0.0, 0.0, 0.4665], ["Ga", 0.1667, 0.3333, 0.4665], ["Ga", 0.3333, 0.6667, 0.4665], ["Ga", 0.3333, 0.1667, 0.4665], ["Ga", 0.5, 0.5, 0.4665], ["Ga", 0.6667, 0.8333, 0.4665], ["Ga", 0.5, 0.0, 0.4665], ["Ga", 0.6667, 0.3333, 0.4665], ["Ga", 0.8333, 0.6667, 0.4665], ["Ga", 0.8333, 0.1667, 0.4665], ["N", 0.1667, 0.6667, 0.4535], ["N", 0.3333, 1.0, 0.4535], ["N", 0.1667, 0.1667, 0.4535], ["N", 0.3333, 0.5, 0.4535], ["N", 0.5, 0.8333, 0.4535], ["N", 0.5, 0.3333, 0.4535], ["N", 0.6667, 0.6667, 0.4535], ["N", 0.8333, 1.0, 0.4535], ["N", 0.6667, 0.1667, 0.4535], ["N", 0.8333, 0.5, 0.4535], ["N", 0.0, 0.8333, 0.4535], ["N", 1.0, 0.3333, 0.4535], ["Ga", 0.1667, 0.6667, 0.4135], ["Ga", 0.3333, 1.0, 0.4135], ["Ga", 0.1667, 0.1667, 0.4135], ["Ga", 0.3333, 0.5, 0.4135], ["Ga", 0.5, 0.8333, 0.4135], ["Ga", 0.5, 0.3333, 0.4135], ["Ga", 0.6667, 0.6667, 0.4135], ["Ga", 0.8333, 1.0, 0.4135], ["Ga", 0.6667, 0.1667, 0.4135], ["Ga", 0.8333, 0.5, 0.4135], ["Ga", 0.0, 0.8333, 0.4135], ["Ga", 1.0, 0.3333, 0.4135], ["N", 0.0, 0.5, 0.4005], ["N", 0.1667, 0.8333, 0.4005], ["N", 0.0, 0.0, 0.4005], ["N", 0.1667, 0.3333, 0.4005], ["N", 0.3333, 0.6667, 0.4005], ["N", 0.3333, 0.1667, 0.4005], ["N", 0.5, 0.5, 0.4005], ["N", 0.6667, 0.8333, 0.4005], ["N", 0.5, 0.0, 0.4005], ["N", 0.6667, 0.3333, 0.4005], ["N", 0.8333, 0.6667, 0.4005], ["N", 0.8333, 0.1667, 0.4005], ["Ga", 0.0, 0.5, 0.3605], ["Ga", 0.1667, 0.8333, 0.3605], ["Ga", 0.0, 0.0, 0.3605], ["Ga", 0.1667, 0.3333, 0.3605], ["Ga", 0.3333, 0.6667, 0.3605], ["Ga", 0.3333, 0.1667, 0.3605], ["Ga", 0.5, 0.5, 0.3605], ["Ga", 0.6667, 0.8333, 0.3605], ["Ga", 0.5, 0.0, 0.3605], ["Ga", 0.6667, 0.3333, 0.3605], ["Ga", 0.8333, 0.6667, 0.3605], ["Ga", 0.8333, 0.1667, 0.3605], ["N", 0.1667, 0.6667, 0.3475], ["N", 0.3333, 1.0, 0.3475], ["N", 0.1667, 0.1667, 0.3475], ["N", 0.3333, 0.5, 0.3475], ["N", 0.5, 0.8333, 0.3475], ["N", 0.5, 0.3333, 0.3475], ["N", 0.6667, 0.6667, 0.3475], ["N", 0.8333, 1.0, 0.3475], ["N", 0.6667, 0.1667, 0.3475], ["N", 0.8333, 0.5, 0.3475], ["N", 0.0, 0.8333, 0.3475], ["N", 1.0, 0.3333, 0.3475], ["H", 0.3333, 1.0, 0.3267], ["H", 0.1667, 0.1667, 0.3267], ["H", 0.3333, 0.5, 0.3267], ["H", 0.5, 0.8333, 0.3267], ["H", 0.6667, 0.6667, 0.3267], ["H", 0.6667, 0.1667, 0.3267], ["H", 0.8333, 0.5, 0.3267], ["H", 0.0, 0.8333, 0.3267], ["H", 1.0, 0.3333, 0.3267], ["Ga", 0.007, 0.5079, 0.9998], ["Ga", 0.1771, 0.8383, 0.0009], ["Ga", 0.0026, 0.0014, 0.0064], ["Ga", 0.1596, 0.3303, 0.0033], ["Ga", 0.3391, 0.6696, 0.009], ["Ga", 0.3348, 0.168, 0.0007], ["Ga", 0.4896, 0.4931, 0.0005], ["Ga", 0.6844, 0.8233, 0.9972], ["Ga", 0.5052, 0.01, 0.9971], ["Ga", 0.6728, 0.3518, 0.9948], ["Ga", 0.8223, 0.6736, 0.9988], ["Ga", 0.8337, 0.1739, 0.9982], ["N", 0.1725, 0.6721, 0.0147], ["N", 0.3391, 0.0033, 0.0135], ["N", 0.1681, 0.1667, 0.0152], ["N", 0.3273, 0.4971, 0.015], ["N", 0.5124, 0.8377, 0.0088], ["N", 0.5007, 0.3338, 0.0127], ["N", 0.6545, 0.6562, 0.0152], ["N", 0.8338, 0.0031, 0.0117], ["N", 0.669, 0.1765, 0.0111], ["N", 0.8415, 0.5139, 0.0116], ["N", 0.0042, 0.8336, 0.0125], ["N", 0.9952, 0.3371, 0.0139], ["Ga", 0.1645, 0.6665, 0.0545], ["Ga", 0.3346, 0.0009, 0.053], ["Ga", 0.1684, 0.1672, 0.0546], ["Ga", 0.3335, 0.4977, 0.0548], ["Ga", 0.5048, 0.8376, 0.0529], ["Ga", 0.5017, 0.3336, 0.0524], ["Ga", 0.6652, 0.665, 0.0538], ["Ga", 0.832, 0.0012, 0.0531], ["Ga", 0.6673, 0.1698, 0.0514], ["Ga", 0.8331, 0.5009, 0.0519], ["Ga", 0.0, 0.8311, 0.0534], ["Ga", 0.9982, 0.3336, 0.0533], ["N", 0.0, 0.5, 0.0661], ["N", 0.1667, 0.8333, 0.0661], ["N", 0.0, 0.0, 0.0661], ["N", 0.1667, 0.3333, 0.0661], ["N", 0.3333, 0.6667, 0.0661], ["N", 0.3333, 0.1667, 0.0661], ["N", 0.5, 0.5, 0.0661], ["N", 0.6667, 0.8333, 0.0661], ["N", 0.5, 0.0, 0.0661], ["N", 0.6667, 0.3333, 0.0661], ["N", 0.8333, 0.6667, 0.0661], ["N", 0.8333, 0.1667, 0.0661], ["Ga", 0.0, 0.5, 0.106], ["Ga", 0.1667, 0.8333, 0.106], ["Ga", 0.0, 0.0, 0.106], ["Ga", 0.1667, 0.3333, 0.106], ["Ga", 0.3333, 0.6667, 0.106], ["Ga", 0.3333, 0.1667, 0.106], ["Ga", 0.5, 0.5, 0.106], ["Ga", 0.6667, 0.8333, 0.106], ["Ga", 0.5, 0.0, 0.106], ["Ga", 0.6667, 0.3333, 0.106], ["Ga", 0.8333, 0.6667, 0.106], ["Ga", 0.8333, 0.1667, 0.106], ["N", 0.1667, 0.6667, 0.1191], ["N", 0.3333, 1.0, 0.1191], ["N", 0.1667, 0.1667, 0.1191], ["N", 0.3333, 0.5, 0.1191], ["N", 0.5, 0.8333, 0.1191], ["N", 0.5, 0.3333, 0.1191], ["N", 0.6667, 0.6667, 0.1191], ["N", 0.8333, 1.0, 0.1191], ["N", 0.6667, 0.1667, 0.1191], ["N", 0.8333, 0.5, 0.1191], ["N", 0.0, 0.8333, 0.1191], ["N", 1.0, 0.3333, 0.1191], ["Ga", 0.1667, 0.6667, 0.159], ["Ga", 0.3333, 1.0, 0.159], ["Ga", 0.1667, 0.1667, 0.159], ["Ga", 0.3333, 0.5, 0.159], ["Ga", 0.5, 0.8333, 0.159], ["Ga", 0.5, 0.3333, 0.159], ["Ga", 0.6667, 0.6667, 0.159], ["Ga", 0.8333, 1.0, 0.159], ["Ga", 0.6667, 0.1667, 0.159], ["Ga", 0.8333, 0.5, 0.159], ["Ga", 0.0, 0.8333, 0.159], ["Ga", 1.0, 0.3333, 0.159], ["N", 0.0, 0.5, 0.172], ["N", 0.1667, 0.8333, 0.172], ["N", 0.0, 0.0, 0.172], ["N", 0.1667, 0.3333, 0.172], ["N", 0.3333, 0.6667, 0.172], ["N", 0.3333, 0.1667, 0.172], ["N", 0.5, 0.5, 0.172], ["N", 0.6667, 0.8333, 0.172], ["N", 0.5, 0.0, 0.172], ["N", 0.6667, 0.3333, 0.172], ["N", 0.8333, 0.6667, 0.172], ["N", 0.8333, 0.1667, 0.172], ["Ga", 0.0, 0.5, 0.212], ["Ga", 0.1667, 0.8333, 0.212], ["Ga", 0.0, 0.0, 0.212], ["Ga", 0.1667, 0.3333, 0.212], ["Ga", 0.3333, 0.6667, 0.212], ["Ga", 0.3333, 0.1667, 0.212], ["Ga", 0.5, 0.5, 0.212], ["Ga", 0.6667, 0.8333, 0.212], ["Ga", 0.5, 0.0, 0.212], ["Ga", 0.6667, 0.3333, 0.212], ["Ga", 0.8333, 0.6667, 0.212], ["Ga", 0.8333, 0.1667, 0.212], ["N", 0.1667, 0.6667, 0.225], ["N", 0.3333, 1.0, 0.225], ["N", 0.1667, 0.1667, 0.225], ["N", 0.3333, 0.5, 0.225], ["N", 0.5, 0.8333, 0.225], ["N", 0.5, 0.3333, 0.225], ["N", 0.6667, 0.6667, 0.225], ["N", 0.8333, 1.0, 0.225], ["N", 0.6667, 0.1667, 0.225], ["N", 0.8333, 0.5, 0.225], ["N", 0.0, 0.8333, 0.225], ["N", 1.0, 0.3333, 0.225], ["H", 0.3333, 1.0, 0.2459], ["H", 0.1667, 0.1667, 0.2459], ["H", 0.3333, 0.5, 0.2459], ["H", 0.5, 0.8333, 0.2459], ["H", 0.6667, 0.6667, 0.2459], ["H", 0.6667, 0.1667, 0.2459], ["H", 0.8333, 0.5, 0.2459], ["H", 0.0, 0.8333, 0.2459], ["H", 1.0, 0.3333, 0.2459], ["La", 0.8153, 0.5835, 0.7728], ["O", 0.158, 0.2729, 0.6107], ["O", 0.7371, 0.09, 0.8509], ["O", 0.4729, 0.0214, 0.612], ["O", 0.4273, 0.4975, 0.7512], ["La", 0.2439, 0.8434, 0.6304], ["La", 0.1467, 0.9523, 0.816], ["N", 0.7884, 0.7746, 0.9671], ["O", 0.4403, 0.4876, 0.9639], ["O", 0.6707, 0.3383, 0.6118], ["O", 0.9021, 0.4556, 0.7969], ["O", 0.3768, 0.8976, 0.91], ["La", 0.443, 0.2834, 0.7638], ["O", 0.0626, 0.5375, 0.9632], ["O", 0.1006, 0.6352, 0.6548], ["Lu", 0.1305, 0.0842, 0.8878], ["La", 0.0368, 0.5738, 0.6999], ["O", 0.0551, 0.5927, 0.7498], ["O", 0.6507, 0.7645, 0.9077], ["O", 0.0191, 0.8351, 0.7748], ["O", 0.7238, 0.0557, 0.9077], ["O", 0.8558, 0.3265, 0.7089], ["Lu", 0.3027, 0.0133, 0.9361], ["Lu", 0.7534, 0.9745, 0.8169], ["N", 0.0064, 0.7077, 0.8515], ["La", 0.8438, 0.2713, 0.7579], ["O", 0.9243, 0.2025, 0.6557], ["Lu", 0.3762, 0.4475, 0.7006], ["O", 0.2504, 0.4864, 0.9218], ["O", 0.5574, 0.2114, 0.6625], ["O", 0.2922, 0.2034, 0.8079], ["La", 0.2968, 0.7013, 0.9378], ["La", 0.5591, 0.878, 0.878], ["La", 0.8705, 0.5682, 0.633], ["O", 0.2514, 0.0275, 0.8597], ["La", 0.1239, 0.613, 0.8213], ["O", 0.8121, 0.6068, 0.9047], ["La", 0.4838, 0.9332, 0.7767], ["O", 0.9066, 0.9801, 0.8812], ["O", 0.6773, 0.3566, 0.8671], ["La", 0.6674, 0.2094, 0.933], ["N", 0.3417, 0.6611, 0.6175], ["La", 0.7541, 0.2927, 0.8269], ["N", 0.693, 0.4102, 0.9579], ["O", 0.5603, 0.6565, 0.6974], ["La", 0.8977, 0.9616, 0.7615], ["O", 0.7989, 0.7966, 0.648], ["O", 0.3061, 0.1617, 0.9639], ["La", 0.247, 0.4874, 0.8723], ["La", 0.8349, 0.7668, 0.6935], ["La", 0.2081, 0.4953, 0.7551], ["N", 0.0226, 0.7559, 0.6037], ["La", 0.7057, 0.1642, 0.6322], ["O", 0.3823, 0.7451, 0.7463], ["La", 0.155, 0.4495, 0.6381], ["O", 0.2532, 0.4869, 0.8105], ["N", 0.3097, 0.7153, 0.8599], ["O", 0.677, 0.3672, 0.7503], ["O", 0.5421, 0.5072, 0.6115], ["La", 0.8147, 0.7531, 0.8694], ["O", 0.4075, 0.2809, 0.7138], ["La", 0.9815, 0.0343, 0.6373], ["Lu", 0.1337, 0.2569, 0.8127], ["La", 0.2281, 0.0528, 0.694], ["O", 0.2006, 0.8309, 0.9632], ["La", 0.5416, 0.663, 0.6414], ["O", 0.9656, 0.0259, 0.8104], ["Lu", 0.9093, 0.1901, 0.8786], ["N", 0.8258, 0.5576, 0.6819], ["O", 0.8357, 0.179, 0.9601], ["O", 0.0141, 0.0399, 0.6879], ["Lu", 0.5621, 0.7089, 0.7413], ["O", 0.8404, 0.0813, 0.7324], ["N", 0.6397, 0.8191, 0.783], ["O", 0.9781, 0.3963, 0.8536], ["O", 0.3467, 0.2235, 0.9061], ["N", 0.6987, 0.1183, 0.7932], ["Lu", 0.025, 0.3565, 0.9395], ["O", 0.4477, 0.4841, 0.8581], ["Lu", 0.9034, 0.5035, 0.8814], ["O", 0.4957, 0.0246, 0.96], ["Lu", 0.2792, 0.3108, 0.9401], ["O", 0.8862, 0.3379, 0.9076], ["La", 0.9781, 0.6994, 0.9407], ["O", 0.0553, 0.1965, 0.9159], ["N", 0.1633, 0.4135, 0.7075], ["La", 0.6572, 0.344, 0.7004], ["O", 0.122, 0.2406, 0.8578], ["O", 0.1006, 0.8234, 0.7116], ["N", 0.2262, 0.0407, 0.6478], ["O", 0.0515, 0.2673, 0.7734], ["La", 0.5076, 0.6018, 0.8132], ["La", 0.8423, 0.9725, 0.931], ["O", 0.0987, 0.6373, 0.9086], ["Lu", 0.9665, 0.2117, 0.6984], ["N", 0.0977, 0.9091, 0.9148], ["La", 0.6284, 0.57, 0.9352], ["O", 0.6549, 0.7919, 0.8432], ["O", 0.3559, 0.0373, 0.7545], ["O", 0.127, 0.2898, 0.9677], ["O", 0.7734, 0.7369, 0.7407], ["N", 0.7632, 0.0104, 0.6054], ["O", 0.3784, 0.429, 0.6582], ["La", 0.4266, 0.265, 0.6325], ["O", 0.2527, 0.8255, 0.797], ["La", 0.4439, 0.2825, 0.8594], ["Lu", 0.174, 0.8198, 0.7524], ["Lu", 0.1966, 0.8179, 0.8796], ["O", 0.6112, 0.4708, 0.8006], ["O", 0.9669, 0.4369, 0.6115]]}, "structure_after_r2scan": {"lattice_angstrom": [[9.567, 5.524, 0.0], [-9.567, 5.524, 0.0], [0.0, 0.0, 49.008]], "sites_fractional": [["Ga", 0.9956, 0.488, 0.5749], ["Ga", 0.1435, 0.8157, 0.5712], ["Ga", 0.0021, 0.9999, 0.5622], ["Ga", 0.1677, 0.3268, 0.5745], ["Ga", 0.3362, 0.6639, 0.579], ["Ga", 0.3353, 0.1609, 0.5638], ["Ga", 0.5099, 0.5081, 0.575], ["Ga", 0.6812, 0.861, 0.5759], ["Ga", 0.4962, 0.9961, 0.5754], ["Ga", 0.67, 0.3339, 0.5741], ["Ga", 0.8562, 0.6822, 0.5732], ["Ga", 0.8299, 0.1487, 0.574], ["N", 0.1652, 0.6575, 0.5609], ["N", 0.3244, 0.9875, 0.5598], ["N", 0.1713, 0.1668, 0.5576], ["N", 0.3366, 0.4974, 0.5616], ["N", 0.5007, 0.8325, 0.5615], ["N", 0.5018, 0.3335, 0.5601], ["N", 0.6793, 0.6803, 0.5629], ["N", 0.8397, 0.0009, 0.5549], ["N", 0.6656, 0.1644, 0.5607], ["N", 0.8346, 0.502, 0.5604], ["N", 0.0013, 0.8374, 0.5538], ["N", 0.9982, 0.3226, 0.5605], ["Ga", 0.1673, 0.6634, 0.521], ["Ga", 0.3326, 0.995, 0.5191], ["Ga", 0.1674, 0.1694, 0.5174], ["Ga", 0.3342, 0.5011, 0.5214], ["Ga", 0.4993, 0.8321, 0.5215], ["Ga", 0.5036, 0.3371, 0.5193], ["Ga", 0.67, 0.6709, 0.5217], ["Ga", 0.831, 0.9999, 0.5169], ["Ga", 0.6666, 0.1662, 0.5208], ["Ga", 0.8344, 0.5005, 0.5205], ["Ga", 0.9997, 0.8316, 0.516], ["Ga", 0.9991, 0.3316, 0.5208], ["N", 0.0, 0.5, 0.5065], ["N", 0.1667, 0.8333, 0.5065], ["N", 0.0, 0.0, 0.5065], ["N", 0.1667, 0.3333, 0.5065], ["N", 0.3333, 0.6667, 0.5065], ["N", 0.3333, 0.1667, 0.5065], ["N", 0.5, 0.5, 0.5065], ["N", 0.6667, 0.8333, 0.5065], ["N", 0.5, 0.0, 0.5065], ["N", 0.6667, 0.3333, 0.5065], ["N", 0.8333, 0.6667, 0.5065], ["N", 0.8333, 0.1667, 0.5065], ["Ga", 0.0, 0.5, 0.4665], ["Ga", 0.1667, 0.8333, 0.4665], ["Ga", 0.0, 0.0, 0.4665], ["Ga", 0.1667, 0.3333, 0.4665], ["Ga", 0.3333, 0.6667, 0.4665], ["Ga", 0.3333, 0.1667, 0.4665], ["Ga", 0.5, 0.5, 0.4665], ["Ga", 0.6667, 0.8333, 0.4665], ["Ga", 0.5, 0.0, 0.4665], ["Ga", 0.6667, 0.3333, 0.4665], ["Ga", 0.8333, 0.6667, 0.4665], ["Ga", 0.8333, 0.1667, 0.4665], ["N", 0.1667, 0.6667, 0.4535], ["N", 0.3333, 1.0, 0.4535], ["N", 0.1667, 0.1667, 0.4535], ["N", 0.3333, 0.5, 0.4535], ["N", 0.5, 0.8333, 0.4535], ["N", 0.5, 0.3333, 0.4535], ["N", 0.6667, 0.6667, 0.4535], ["N", 0.8333, 1.0, 0.4535], ["N", 0.6667, 0.1667, 0.4535], ["N", 0.8333, 0.5, 0.4535], ["N", 0.0, 0.8333, 0.4535], ["N", 1.0, 0.3333, 0.4535], ["Ga", 0.1667, 0.6667, 0.4135], ["Ga", 0.3333, 1.0, 0.4135], ["Ga", 0.1667, 0.1667, 0.4135], ["Ga", 0.3333, 0.5, 0.4135], ["Ga", 0.5, 0.8333, 0.4135], ["Ga", 0.5, 0.3333, 0.4135], ["Ga", 0.6667, 0.6667, 0.4135], ["Ga", 0.8333, 1.0, 0.4135], ["Ga", 0.6667, 0.1667, 0.4135], ["Ga", 0.8333, 0.5, 0.4135], ["Ga", 0.0, 0.8333, 0.4135], ["Ga", 1.0, 0.3333, 0.4135], ["N", 0.0, 0.5, 0.4005], ["N", 0.1667, 0.8333, 0.4005], ["N", 0.0, 0.0, 0.4005], ["N", 0.1667, 0.3333, 0.4005], ["N", 0.3333, 0.6667, 0.4005], ["N", 0.3333, 0.1667, 0.4005], ["N", 0.5, 0.5, 0.4005], ["N", 0.6667, 0.8333, 0.4005], ["N", 0.5, 0.0, 0.4005], ["N", 0.6667, 0.3333, 0.4005], ["N", 0.8333, 0.6667, 0.4005], ["N", 0.8333, 0.1667, 0.4005], ["Ga", 0.0, 0.5, 0.3605], ["Ga", 0.1667, 0.8333, 0.3605], ["Ga", 0.0, 0.0, 0.3605], ["Ga", 0.1667, 0.3333, 0.3605], ["Ga", 0.3333, 0.6667, 0.3605], ["Ga", 0.3333, 0.1667, 0.3605], ["Ga", 0.5, 0.5, 0.3605], ["Ga", 0.6667, 0.8333, 0.3605], ["Ga", 0.5, 0.0, 0.3605], ["Ga", 0.6667, 0.3333, 0.3605], ["Ga", 0.8333, 0.6667, 0.3605], ["Ga", 0.8333, 0.1667, 0.3605], ["N", 0.1667, 0.6667, 0.3475], ["N", 0.3333, 1.0, 0.3475], ["N", 0.1667, 0.1667, 0.3475], ["N", 0.3333, 0.5, 0.3475], ["N", 0.5, 0.8333, 0.3475], ["N", 0.5, 0.3333, 0.3475], ["N", 0.6667, 0.6667, 0.3475], ["N", 0.8333, 1.0, 0.3475], ["N", 0.6667, 0.1667, 0.3475], ["N", 0.8333, 0.5, 0.3475], ["N", 0.0, 0.8333, 0.3475], ["N", 1.0, 0.3333, 0.3475], ["H", 0.3333, 1.0, 0.3267], ["H", 0.1667, 0.1667, 0.3267], ["H", 0.3333, 0.5, 0.3267], ["H", 0.5, 0.8333, 0.3267], ["H", 0.6667, 0.6667, 0.3267], ["H", 0.6667, 0.1667, 0.3267], ["H", 0.8333, 0.5, 0.3267], ["H", 0.0, 0.8333, 0.3267], ["H", 1.0, 0.3333, 0.3267], ["Ga", 0.0044, 0.5072, 0.9995], ["Ga", 0.174, 0.8377, 0.0002], ["Ga", 0.0006, 0.0011, 0.0048], ["Ga", 0.1558, 0.328, 0.0026], ["Ga", 0.3367, 0.6683, 0.0083], ["Ga", 0.3326, 0.1675, 0.0002], ["Ga", 0.486, 0.4913, 0.0001], ["Ga", 0.6821, 0.8232, 0.9971], ["Ga", 0.5017, 0.0096, 0.9968], ["Ga", 0.6701, 0.3514, 0.9942], ["Ga", 0.8195, 0.6739, 0.9987], ["Ga", 0.8299, 0.1723, 0.9979], ["N", 0.1709, 0.672, 0.0145], ["N", 0.336, 0.0024, 0.0134], ["N", 0.1659, 0.1659, 0.015], ["N", 0.3239, 0.4955, 0.0148], ["N", 0.51, 0.8373, 0.0093], ["N", 0.4984, 0.3332, 0.0127], ["N", 0.6511, 0.6549, 0.0151], ["N", 0.8322, 0.0027, 0.012], ["N", 0.6661, 0.1754, 0.0112], ["N", 0.839, 0.5135, 0.0115], ["N", 0.0018, 0.8334, 0.0125], ["N", 0.9925, 0.336, 0.0138], ["Ga", 0.1646, 0.6667, 0.0541], ["Ga", 0.3343, 0.0009, 0.0527], ["Ga", 0.168, 0.1668, 0.0541], ["Ga", 0.3331, 0.4976, 0.0544], ["Ga", 0.5048, 0.8377, 0.0524], ["Ga", 0.5013, 0.3334, 0.0521], ["Ga", 0.6648, 0.6648, 0.0536], ["Ga", 0.8322, 0.0014, 0.0527], ["Ga", 0.6668, 0.1696, 0.0511], ["Ga", 0.8329, 0.501, 0.0515], ["Ga", 0.0, 0.8317, 0.053], ["Ga", 0.9978, 0.3335, 0.053], ["N", 0.0, 0.5, 0.0661], ["N", 0.1667, 0.8333, 0.0661], ["N", 0.0, 0.0, 0.0661], ["N", 0.1667, 0.3333, 0.0661], ["N", 0.3333, 0.6667, 0.0661], ["N", 0.3333, 0.1667, 0.0661], ["N", 0.5, 0.5, 0.0661], ["N", 0.6667, 0.8333, 0.0661], ["N", 0.5, 0.0, 0.0661], ["N", 0.6667, 0.3333, 0.0661], ["N", 0.8333, 0.6667, 0.0661], ["N", 0.8333, 0.1667, 0.0661], ["Ga", 0.0, 0.5, 0.106], ["Ga", 0.1667, 0.8333, 0.106], ["Ga", 0.0, 0.0, 0.106], ["Ga", 0.1667, 0.3333, 0.106], ["Ga", 0.3333, 0.6667, 0.106], ["Ga", 0.3333, 0.1667, 0.106], ["Ga", 0.5, 0.5, 0.106], ["Ga", 0.6667, 0.8333, 0.106], ["Ga", 0.5, 0.0, 0.106], ["Ga", 0.6667, 0.3333, 0.106], ["Ga", 0.8333, 0.6667, 0.106], ["Ga", 0.8333, 0.1667, 0.106], ["N", 0.1667, 0.6667, 0.1191], ["N", 0.3333, 1.0, 0.1191], ["N", 0.1667, 0.1667, 0.1191], ["N", 0.3333, 0.5, 0.1191], ["N", 0.5, 0.8333, 0.1191], ["N", 0.5, 0.3333, 0.1191], ["N", 0.6667, 0.6667, 0.1191], ["N", 0.8333, 1.0, 0.1191], ["N", 0.6667, 0.1667, 0.1191], ["N", 0.8333, 0.5, 0.1191], ["N", 0.0, 0.8333, 0.1191], ["N", 1.0, 0.3333, 0.1191], ["Ga", 0.1667, 0.6667, 0.159], ["Ga", 0.3333, 1.0, 0.159], ["Ga", 0.1667, 0.1667, 0.159], ["Ga", 0.3333, 0.5, 0.159], ["Ga", 0.5, 0.8333, 0.159], ["Ga", 0.5, 0.3333, 0.159], ["Ga", 0.6667, 0.6667, 0.159], ["Ga", 0.8333, 1.0, 0.159], ["Ga", 0.6667, 0.1667, 0.159], ["Ga", 0.8333, 0.5, 0.159], ["Ga", 0.0, 0.8333, 0.159], ["Ga", 1.0, 0.3333, 0.159], ["N", 0.0, 0.5, 0.172], ["N", 0.1667, 0.8333, 0.172], ["N", 0.0, 0.0, 0.172], ["N", 0.1667, 0.3333, 0.172], ["N", 0.3333, 0.6667, 0.172], ["N", 0.3333, 0.1667, 0.172], ["N", 0.5, 0.5, 0.172], ["N", 0.6667, 0.8333, 0.172], ["N", 0.5, 0.0, 0.172], ["N", 0.6667, 0.3333, 0.172], ["N", 0.8333, 0.6667, 0.172], ["N", 0.8333, 0.1667, 0.172], ["Ga", 0.0, 0.5, 0.212], ["Ga", 0.1667, 0.8333, 0.212], ["Ga", 0.0, 0.0, 0.212], ["Ga", 0.1667, 0.3333, 0.212], ["Ga", 0.3333, 0.6667, 0.212], ["Ga", 0.3333, 0.1667, 0.212], ["Ga", 0.5, 0.5, 0.212], ["Ga", 0.6667, 0.8333, 0.212], ["Ga", 0.5, 0.0, 0.212], ["Ga", 0.6667, 0.3333, 0.212], ["Ga", 0.8333, 0.6667, 0.212], ["Ga", 0.8333, 0.1667, 0.212], ["N", 0.1667, 0.6667, 0.225], ["N", 0.3333, 1.0, 0.225], ["N", 0.1667, 0.1667, 0.225], ["N", 0.3333, 0.5, 0.225], ["N", 0.5, 0.8333, 0.225], ["N", 0.5, 0.3333, 0.225], ["N", 0.6667, 0.6667, 0.225], ["N", 0.8333, 1.0, 0.225], ["N", 0.6667, 0.1667, 0.225], ["N", 0.8333, 0.5, 0.225], ["N", 0.0, 0.8333, 0.225], ["N", 1.0, 0.3333, 0.225], ["H", 0.3333, 1.0, 0.2459], ["H", 0.1667, 0.1667, 0.2459], ["H", 0.3333, 0.5, 0.2459], ["H", 0.5, 0.8333, 0.2459], ["H", 0.6667, 0.6667, 0.2459], ["H", 0.6667, 0.1667, 0.2459], ["H", 0.8333, 0.5, 0.2459], ["H", 0.0, 0.8333, 0.2459], ["H", 1.0, 0.3333, 0.2459], ["La", 0.7858, 0.572, 0.7729], ["O", 0.151, 0.2691, 0.6101], ["O", 0.7122, 0.0787, 0.8508], ["O", 0.4622, 0.0143, 0.6115], ["O", 0.4034, 0.4881, 0.7489], ["La", 0.2324, 0.8375, 0.6316], ["La", 0.1226, 0.9412, 0.815], ["N", 0.7868, 0.7768, 0.9675], ["O", 0.4326, 0.4833, 0.964], ["O", 0.6614, 0.3324, 0.6115], ["O", 0.8763, 0.4444, 0.7967], ["O", 0.3645, 0.9002, 0.9088], ["La", 0.4172, 0.2721, 0.763], ["O", 0.057, 0.5343, 0.9632], ["O", 0.0856, 0.6279, 0.6546], ["Lu", 0.1134, 0.0779, 0.887], ["La", 0.0131, 0.5586, 0.6995], ["O", 0.0296, 0.5767, 0.7491], ["O", 0.6363, 0.7583, 0.9091], ["O", 0.9912, 0.8196, 0.7747], ["O", 0.7096, 0.0495, 0.9074], ["O", 0.8309, 0.3118, 0.7078], ["Lu", 0.2874, 0.0114, 0.9347], ["Lu", 0.7262, 0.9625, 0.8161], ["N", 0.9895, 0.7006, 0.8512], ["La", 0.8183, 0.261, 0.7574], ["O", 0.9149, 0.1974, 0.6552], ["Lu", 0.3536, 0.4391, 0.7003], ["O", 0.2415, 0.483, 0.9221], ["O", 0.5417, 0.1972, 0.6621], ["O", 0.2635, 0.1903, 0.8047], ["La", 0.2863, 0.7007, 0.9362], ["La", 0.5434, 0.8687, 0.878], ["La", 0.8532, 0.5656, 0.6332], ["O", 0.2341, 0.0211, 0.8587], ["La", 0.0976, 0.5991, 0.8202], ["O", 0.7988, 0.6028, 0.9042], ["La", 0.4596, 0.9255, 0.7748], ["O", 0.8891, 0.9734, 0.8805], ["O", 0.6585, 0.351, 0.8679], ["La", 0.6547, 0.2004, 0.9319], ["N", 0.3323, 0.655, 0.6175], ["La", 0.7273, 0.2812, 0.8265], ["N", 0.6888, 0.4075, 0.9576], ["O", 0.5373, 0.6514, 0.6955], ["La", 0.8725, 0.9518, 0.7608], ["O", 0.7877, 0.7862, 0.6475], ["O", 0.3012, 0.1613, 0.9638], ["La", 0.2248, 0.4764, 0.8725], ["La", 0.8203, 0.7591, 0.6939], ["La", 0.1853, 0.484, 0.7548], ["N", 0.0147, 0.753, 0.603], ["La", 0.6963, 0.1602, 0.6327], ["O", 0.356, 0.7348, 0.7451], ["La", 0.1398, 0.4398, 0.6387], ["O", 0.2281, 0.4753, 0.8089], ["N", 0.2933, 0.704, 0.8602], ["O", 0.6515, 0.356, 0.7497], ["O", 0.5407, 0.5052, 0.6116], ["La", 0.7988, 0.7458, 0.8686], ["O", 0.3838, 0.2706, 0.7126], ["La", 0.9724, 0.0254, 0.6382], ["Lu", 0.1077, 0.2447, 0.8116], ["La", 0.2098, 0.0416, 0.6954], ["O", 0.1914, 0.8307, 0.9628], ["La", 0.5302, 0.6545, 0.6425], ["O", 0.9389, 0.015, 0.8095], ["Lu", 0.8895, 0.1819, 0.8774], ["N", 0.8022, 0.5455, 0.6806], ["O", 0.8258, 0.1744, 0.96], ["O", 0.9938, 0.0268, 0.689], ["Lu", 0.5377, 0.7009, 0.7403], ["O", 0.8092, 0.0659, 0.7315], ["N", 0.6125, 0.8071, 0.7824], ["O", 0.9548, 0.3855, 0.8524], ["O", 0.3307, 0.214, 0.9062], ["N", 0.6722, 0.1085, 0.7926], ["Lu", 0.0127, 0.3514, 0.9392], ["O", 0.4257, 0.4746, 0.8585], ["Lu", 0.8858, 0.4958, 0.8808], ["O", 0.4879, 0.0191, 0.96], ["Lu", 0.2682, 0.3072, 0.9394], ["O", 0.8749, 0.3324, 0.907], ["La", 0.9682, 0.6979, 0.9402], ["O", 0.0447, 0.1952, 0.915], ["N", 0.141, 0.4043, 0.7059], ["La", 0.6346, 0.3336, 0.7001], ["O", 0.1027, 0.2313, 0.8567], ["O", 0.0728, 0.808, 0.7111], ["N", 0.2072, 0.0341, 0.6479], ["O", 0.026, 0.2545, 0.7719], ["La", 0.482, 0.5934, 0.8132], ["La", 0.832, 0.9665, 0.9303], ["O", 0.0852, 0.6329, 0.9081], ["Lu", 0.9458, 0.2003, 0.6984], ["N", 0.0815, 0.9067, 0.9152], ["La", 0.6202, 0.5656, 0.9349], ["O", 0.6353, 0.7817, 0.8431], ["O", 0.3252, 0.0251, 0.7515], ["O", 0.1145, 0.2798, 0.9675], ["O", 0.7472, 0.7242, 0.74], ["N", 0.7548, 0.0093, 0.6049], ["O", 0.3619, 0.4209, 0.6575], ["La", 0.4116, 0.2581, 0.6335], ["O", 0.2287, 0.8152, 0.796], ["La", 0.4262, 0.276, 0.8593], ["Lu", 0.1464, 0.8042, 0.752], ["Lu", 0.1824, 0.8115, 0.8782], ["O", 0.5829, 0.4581, 0.8005], ["O", 0.9563, 0.4312, 0.611]]}, "definitions": "The barrier for holes is the channel's valence edge less the insulator's, and that for electrons is the insulator's conduction edge less the channel's. By our own rule, the glass's valence edge passes over one filled level for every 20 anions, which in oxides usually puts it 0.2 to 0.7 eV under the highest, and with nitrogen can put it further. Its conduction edge passes over up to as many empty levels that are spread over fewer than ten atoms.", "run_times": ["r²SCAN and HSE06 on the channel's crystal (4 atoms): 11 s on 16 vCPUs (Intel Xeon).", "melt, quench and vibrations of the glass with PET-MAD, 6 runs (95 atoms): 1,279 to 1,989 s each on 4 vCPUs (AMD EPYC).", "r²SCAN relaxation of the glass in the DFT code, 6 runs (95 atoms): 435 to 1,860 s each on 16 vCPUs (Intel Xeon).", "levels of the glass in the DFT code, once with HSE06 and twice with dielectric-dependent PBE0, 6 runs (95 atoms): 845 to 1,136 s each on 16 vCPUs (Intel Xeon).", "melt and quench of the insulator on the channel with PET-MAD, 10 runs (278 atoms): 510 to 1,710 s each on 16 vCPUs (AMD EPYC, Intel Xeon).", "r²SCAN relaxation of the stack in the DFT code, 10 runs (368 atoms): 792 to 2,317 s each on 16 vCPUs (Intel Xeon)."]}